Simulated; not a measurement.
{"formula": "CsPbBiTe3", "space_group": "P2_1/m", "property": "electric field gradients and quadrupole couplings", "method": {"name": "r²SCAN+rVV10", "program": "dft", "known_error": "In our tests on 74 crystals, 83 quadrupole couplings of various elements lay typically 10% from the measured ones, and within 25% four times in five, though small ones can be far off."}, "notes": ["The gradients are for atoms at rest. Vzz is the tensor's principal value of largest size. A coupling is the size of eQVzz/h, for the isotope's tabulated quadrupole moment Q (Stone, IAEA, INDC(NDS)-0833, 2021, and for Bi arXiv:2503.19488). A site's number counts its element's sites in the structure's order. The gradients are calculated with harder PAW data than usual, which can change the gradients at elements other than Bi by about a tenth.", "Spin–orbit coupling is left out, which can move the gradients at and beside Pb, Bi and Te. In our tests it moved some heavy elements' by next to nothing, and Bi's in Bi₂Se₃ by over half.", "The remaining notes are on the crystal's structure and ground state.", "The ground state's two gaps alone don't show whether spin–orbit coupling has inverted the bands.", "Without spin–orbit coupling, the gap in r²SCAN+rVV10 of a compound of Pb, Bi or Po can be far wider than the real one, as it is in PbTe and Bi₂Te₃.", "With spin–orbit coupling a gap in r²SCAN+rVV10 is usually too narrow, unless the bands are inverted, so it needn't be nearer the real one than the gap without."], "values": {"sites": {"Cs": {"Vzz_1e21_V_per_m2": -4.62, "asymmetry": 0.23, "isotope": "133Cs", "quadrupole_coupling_size_MHz": 0.383, "highest_NQR_line_MHz": 0.082}, "Pb": {"Vzz_1e21_V_per_m2": -10.8, "asymmetry": 0.6}, "Bi": {"Vzz_1e21_V_per_m2": -10.8, "asymmetry": 0.29, "Vzz_axis": "towards a neighbouring Te", "isotope": "209Bi", "quadrupole_coupling_size_MHz": 110, "highest_NQR_line_MHz": 18.3}, "Te1": {"Vzz_1e21_V_per_m2": 13.5, "asymmetry": 0.18}, "Te2": {"Vzz_1e21_V_per_m2": -6.8, "asymmetry": 0.49}, "Te3": {"Vzz_1e21_V_per_m2": -15.9, "asymmetry": 0.55}}}, "structure": {"cell": {"a": 10.536, "b": 4.494, "c": 10.705, "beta": 106.11}, "sites": [["Cs", "2e", 0.1785, 0.25, 0.2116], ["Pb", "2e", 0.1267, 0.25, 0.5494], ["Bi", "2e", 0.6404, 0.25, 0.1495], ["Te", "2e", 0.1397, 0.25, 0.8318], ["Te", "2e", 0.5623, 0.25, 0.8534], ["Te", "2e", 0.6826, 0.25, 0.4603]], "relaxed_in": "r²SCAN+rVV10", "starting_structure": "a calculated one from the Alexandria database"}, "ground_state": {"method": "r²SCAN+rVV10", "program": "dft", "energy_above_hull_meV_per_atom": 56, "magnetic_order": "none"}, "notes_on_the_results": {"notes": ["By Löwdin's projections, Bi's p orbital along the axis of Vzz holds 0.86 electrons, and the two across it 0.83 each on average. These counts move charge from anions to cations, so they compare only between sites with like neighbours, and to about 0.03 electron. In our tests an imbalance of under 0.2 electron followed the gradient poorly."]}, "run_times": {"this_property": ["r²SCAN+rVV10 single point with electric field gradients (12 atoms, 84 k-points, 800 eV cutoff): 42 s on 16 vCPUs (Intel Xeon).", "r²SCAN+rVV10 single point (12 atoms, 84 k-points): 21 s on 16 vCPUs (Intel Xeon).", "Together these used 17 vCPU-minutes."]}}